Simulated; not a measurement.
{"formula": "HoAl3(BO3)4", "space_group": "R32", "property": "point defect", "of": {"defect": "B on Al's site"}, "method": {"name": "HSE06 supercell at one k-point, with the atoms held where r²SCAN left them after a search in PBEsol, and corrected for its size", "program": "VASP 6.6.1, with our DFT code for the band gap and the permittivities, and pydefect 0.10.1 for the correction"}, "notes": ["Charges from +4 to −2 were calculated, in a supercell of 120 atoms whose images lie 11.0 Å apart. There, at one mean-value k-point, away from Γ, VASP relaxed 25 defect structures with PBEsol, and then, with r²SCAN, the best at each charge that the defect held. A relaxation stops, often at its first step in the second functional, once it is predicted to gain under 4 meV more in the first or 8 meV in the second, and that gain is counted. One that runs out of steps may have up to 50 meV left. The size correction (after Kumagai and Oba) uses a static permittivity of 9.7 to 11.0 by axis.", "An electron that might trap itself beside it wasn't sought. This B has no valence electron left to give once the defect's charge is 0, so at +2 the further holes are on the host's atoms. Only the nearest neighbours are listed, so longer bonds may be left out.", "The remaining notes are on the crystal's structure and ground state.", "Ho is calculated as trivalent, with its 4f electrons held in the core, so their moment and levels are left out. Its PAW file is pslibrary's, regenerated with an added f projector that was set by agreement with VASP.", "The gap in r²SCAN is usually too narrow, but the 4f levels that are left out, above all Pr's and Tb's, can really lie inside a wide gap, and make the real one narrower still."], "caution": "Some of these results are doubtful; see the notes after them.", "structure": {"cell": {"a": 9.276, "c": 7.208}, "sites": [["Ho", "3a", 0, 0, 0], ["Al", "9d", 0.5556, 0, 0], ["B", "3b", 0, 0, 0.5], ["B", "9e", 0.4433, 0, 0.5], ["O", "9e", 0.5916, 0, 0.5], ["O", "9e", 0.8512, 0, 0.5], ["O", "18f", 0.033, 0.2164, 0.1872]], "relaxed_in": "r²SCAN", "starting_structure": "a measured one from the Crystallography Open Database"}, "values": {"host_band_gap_eV": 7.53, "stable_charges": null, "transition_levels": [{"charges": "+3/+2", "above_valence_band_eV": null, "below_conduction_band_eV": null}, {"charges": "+2/0", "above_valence_band_eV": null, "below_conduction_band_eV": null}, {"charges": "0/-2", "above_valence_band_eV": 5.94, "below_conduction_band_eV": 1.59}]}, "ground_state": {"method": "r²SCAN", "program": "our DFT code", "energy_above_hull_meV_per_atom": 0, "magnetic_order_without_4f_moments": "none"}, "notes_on_the_results": {"notes": ["VASP then ran HSE06 on six of the defect's structures and on the perfect cell, with the atoms held. Those are the states that were stable in r²SCAN or might become so, and the hybrid hasn't tested any other charge. The valence-band top is the perfect cell's highest level, moved by r²SCAN's step from its k-point to the true top, and the gap of 7.5 eV is HSE06's by our DFT code. The 4f electrons of Ho are held in the core, so any band edge, level or trapping that they would bring is left out.", "The study in r²SCAN has these doubts. At a charge of +1, but for the move of the valence-band top to HSE06's, holes are bound hardly more deeply than in the perfect crystal, if at all, and may lie on the host. So that charge isn't counted. Whether a charge more positive than 0 is stable isn't known, since that turns on an energy that this method can't give. The hybrid ran only on its structures, so a level beside a charge of +1 isn't settled here either.", "As the Fermi level rises through the gap, the defect's charge seems to go from +3 to +2, then 0, then −2. (+3/+2) isn't settled, and came out 0.61 eV above the valence-band top and 6.92 eV below the conduction-band bottom. (+2/0) isn't settled, and came out 1.20 eV above the valence-band top and 6.32 eV below the conduction-band bottom. It takes more than one electron at once (negative U), and there the charge +1 lies 0.12 eV higher. (0/−2) lies 5.94 eV above the valence-band top and 1.59 eV below the conduction-band bottom. It takes more than one electron at once (negative U), and there the charge −1 lies 0.61 eV higher.", "Counting from the valence-band top, the study from r²SCAN's energies, in the same gap, has (+3/+2) at 0.85 eV; (+2/+1) at 0.89 eV; (+1/0) at 1.32 eV; (0/−2) at 6.01 eV. Not all of that study's levels are settled.", "At a charge of 0, it has 3 O at 1.38 to 1.41 Å, where Al had 6 O at 1.86 to 1.93 Å (of which 3 O are now 2.62 to 2.93 Å away), and lies 1.0 Å off the site. At a charge of −2, it has 3 O at 1.45 to 1.55 Å and 1 B at 1.75 Å, where Al had 6 O at 1.86 to 1.93 Å (of which 3 O are now 3.04 to 3.18 Å away), and lies 1.3 Å off the site. At a charge of +2, it has 4 O at 1.45 to 1.52 Å, where Al had 6 O at 1.86 to 1.93 Å (of which 2 O are now 2.40 to 2.89 Å away), and lies 0.7 Å off the site, and one O atom has moved 1.3 Å towards the defect's site, and two O have formed a bond of 1.46 Å. At a charge of +3, with one unpaired electron and 65% of the atoms' spin on one O, it has 4 O at 1.45 to 1.53 Å, where Al had 6 O at 1.86 to 1.93 Å (of which 2 O are now 2.42 to 2.87 Å away), and lies 0.8 Å off the site, and one O atom has moved 1.3 Å towards the defect's site, and two O have formed a bond of 1.46 Å.", "At a charge of +2, HSE06 leaves a force of 1.0 eV/Å, net of any in the perfect cell, on an atom, so that state might gain up to some tenths of an eV by relaxing.", "In the study in r²SCAN, but for the move of the conduction-band bottom to HSE06's, the last electron at a charge of −2 is bound hardly more deeply, if at all, than one that traps itself in the perfect crystal, which gains 1.22 eV with its self-interaction avoided. So it may belong or pass to the host, and that charge may not be stable. HSE06 often makes so wide a gap too narrow, by a few tenths of an eV or, in the widest, by over 2 eV, so levels may lie further from one edge or both than is given, and one just inside the true gap may be missed."], "on_the_method": {"known_error": "This sort of defect wasn't checked systematically, but donors' levels deeper than 0.1 eV were 0.3 eV from measured ones on average, and anion vacancies' 0.5 eV."}}, "run_times": {"this_property": ["Our DFT code, r²SCAN single point (20 atoms, 4×4×4 k-mesh): 17 s on 4 vCPUs (Intel Xeon).", "Our DFT code, HSE06 single point with band energies (20 atoms, 28 k-points, bands at 4 k-points): 47 s on 16 vCPUs (Intel Xeon).", "Our DFT code, r²SCAN single point with band energies (20 atoms, 100 k-points, bands at 4 k-points): 16 s on 4 vCPUs (Intel Xeon).", "Our DFT code, r²SCAN DFPT Γ-point phonons, permittivity and Born charges with their ground state (20 atoms, 4×4×4 k-mesh): 4.5 min on 16 vCPUs (AMD EPYC).", "pydefect, finite-size charge corrections, 33 runs: 2 to 4 s each on 4 vCPUs, summing to 80 s.", "Its runs, timed or not, include those on the perfect crystal, and the semilocal search for the defect's structures."]}}